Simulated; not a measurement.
{"formula": "VW3", "space_group": "Fm-3m", "property": "surface energy and work function", "of": {"face": "(1 1 1)", "terminations": ["W, with W at 0.90 Å and W at 1.80 Å beneath it as cut", "V, with W at 0.90 Å beneath it as cut"]}, "method": {"name": "r²SCAN on a slab", "program": "dft", "known_error": "In our r²SCAN tests, work functions were 0.2 eV too low on average and up to 0.7 (37 faces of 16 crystals), and five elements' mean surface energies within 21% of measurement; compounds' are untested."}, "notes": ["The surface stress is rough: in our test on one face of a metal, it went from 0.8 to 1.9 N/m with the mesh and the thickness.", "The cut breaks 41.5 V–W (2.70 to 3.12 Å) and 29.6 W–W (2.70 to 3.12 Å) bonds per nm², for the two new faces together.", "The slab's two sides differ, so its energy and stress are their means, and any pair of numbers is in the order of the terminations.", "The slab is bare and stoichiometric. A learned potential (PET-OMat) chose its cut and starting positions, from which r²SCAN relaxed it, with its middle held. A reconstruction may have been missed, and no other thickness was tried.", "The values leave out spin–orbit coupling."], "values": {"mean_surface_energy_J_per_m2": 3.77, "work_function_eV": [4.24, 3.88], "mean_tensile_surface_stress_averaged_over_directions_N_per_m": 0.7, "outer_atoms_move_out_from_slab_middle_A": [{"W": -0.27}, {"V": -0.25}]}, "structure": {"cell": {"a": 6.244}, "sites": [["V", "4a", 0, 0, 0], ["W", "4b", 0.5, 0.5, 0.5], ["W", "8c", 0.25, 0.25, 0.25]], "relaxed_in": "r²SCAN", "starting_structure": "a calculated one from the Open Quantum Materials Database", "slab": {"atoms": 16, "thickness_A": 14.4, "surface_cell": {"a": 4.42, "b": 4.42, "gamma": 120.0}}}, "ground_state": {"method": "r²SCAN", "program": "dft", "energy_above_hull_meV_per_atom": 0, "magnetic_order": "none"}, "notes_on_the_results": {"notes": ["Another cut of this face gives 3.8 J/m²."]}, "run_times": {"this_property": ["The learned potential PET-OMat, first guess at the structure, which DFT may not use (4 atoms): 4 s on 4 vCPUs (AMD EPYC).", "The learned potential PET-OMat, screening and relaxations of candidate slabs, 3 runs (at most 112 atoms): from 22 s (1 face) to 41 s (8 faces) on 16 vCPUs, summing to 88 s.", "r²SCAN relaxation in a fixed cell (28 atoms, 54 k-points, cell with vacuum, 5 steps): 86 s on 4 vCPUs (Intel Xeon 6975P-C).", "r²SCAN single point, 3 runs: from 16 s (4 atoms, 3,042 k-points) to 1.7 min (28 atoms, 117 k-points, cell with vacuum) on 4 vCPUs (Intel Xeon 6975P-C), summing to 2.6 min.", "r²SCAN relaxation in a fixed cell, 4 runs (cell with vacuum): from 23 s (16 atoms, 81 k-points, 6 steps) to 78 s (40 atoms, 36 k-points, 7 steps) on 16 vCPUs, summing to 3.0 min.", "r²SCAN single point, 5 runs: from 29 s (20 atoms, 169 k-points, cell with vacuum) to 88 s (32 atoms, 104 k-points, cell with vacuum) on 16 vCPUs (Intel Xeon), summing to 4.6 min.", "r²SCAN single point, 2 runs: 51 s (4 atoms, 3,549 k-points) and 83 s (8 atoms, 1,701 k-points) on 4 vCPUs (Intel Xeon).", "Together these used 2.9 vCPU-hours.", "These runs were for 5 cuts of its faces together."]}}